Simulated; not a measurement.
{"material": "a (111) superlattice of perovskite SrTiO₃ and SrZrO₃, with 2 and 2 planes of cations in turn, stress-free", "wanted": "its permittivity, soft modes and gap, as a capacitor's dielectric", "series": ["a (111) superlattice of perovskite SrTiO₃ and another oxide, with 2 and 2 planes of cations in turn, stress-free: that oxide changes", "a (111) superlattice of perovskite SrTiO₃ and SrZrO₃, stress-free: the number of planes of each changes", "a (hkl) superlattice of perovskite SrTiO₃ and SrZrO₃, with 2 and 2 planes of cations in turn, stress-free: the layers' plane changes"], "method": "Plane-wave PAW DFT in VASP 6.6.1 (a patched build, r10), at 0 K and without spin, in a neutral periodic cell, Sr₈Ti₄Zr₄O₂₄. It has a cutoff of 600 eV, mostly the GW potentials, a correction for Pulay stress, and 8 k-points, moved a quarter of a step off Γ. The learned potential PET-MAD searched for distortions from 34 shaken starts, and PBEsol relaxed its lowest 3 minima and went on from the lowest. Each functional relaxed the atoms and the lattice itself, and went on downhill wherever a vibration at Γ was unstable, alone or with a strain, whose stiffness was taken from the learned potential. So only distortions with this cell's period were tried. Force constants are by central differences: along all 117 directions in PBEsol, and along the soft and polar ones (26 in r²SCAN+rVV10 and 26 in the LDA) in the others, with PBEsol's between the rest. Optical permittivities and Born charges are by perturbation theory, which VASP doesn't have for meta-GGAs. So each permittivity that is labelled r²SCAN+rVV10 has that functional's structure and forces, but PBEsol's optical part and Born charges on that structure. For fields of 1 MV/cm, the atoms are relaxed at fixed strain under the field's forces on their zero-field Born charges, with the symmetry that the field leaves. Gaps are on a finer mesh through Γ. A hybrid's is for the r²SCAN+rVV10 structure, as PBEsol's gap there plus the hybrid's change from it on a coarse mesh. The dielectric-dependent hybrid is PBE0 with its share of exact exchange set to 1 over PBEsol's mean optical permittivity there.", "definitions": "Permittivities are relative and at fixed strain, for one domain with classical ions at 0 K, and have no part from moving walls, hopping defects or carriers. a, b and c are the conventional axes of the ideal perovskite structure, as this cell deforms them. Where it shears them, values along a, b and c are along the three perpendicular directions that lie nearest to them. A mean is a third of the trace. A numerical range is for every force constant being 0.1 eV/Å² stiffer or softer, and a permittivity is given as over a value where a direction that carries a dipole is too flat to resolve. The permittivity between two fields is the change in electric displacement over the change in field, each applied to the relaxed cell. An axis's soft mode is the lowest transverse vibration that gives at least a tenth of the ions' permittivity along it, or else the one that gives most. Where several give about a tenth, a slight change in the forces can change which that is. A negative frequency is an imaginary one. A polar distortion is one that allows a polarisation which the ions on their ideal sites wouldn't, and may be only a dopant's off-centring. Shifts are from the nearest ideal sites, less the anions' mean shift. Their polarisation has no part from the electrons, and includes that of the atoms that move around a dopant or vacancy, which isn't ferroelectricity. Space groups hold within 0.012 Å, and coordinations are Hoppe's effective ones. A cell's framework is the bonds of the cations on Ti's sites, up to 1.3 times each one's mean length. The cell counts as its phase while it keeps most of the ideal framework's bonds, gains few others, and keeps roughly its shape, so it may be tilted, distorted, or rebuilt around a dopant.", "known_errors": ["Against measurements, where the first method is judged by marks that were set beforehand. In these checks alone, a cell with any polar distortion counts as having a 1/ε of 0, since none of the measured crystals is ferroelectric.", "1/ε of titanates and KTaO₃ at room temperature, in r²SCAN+rVV10, PBEsol and the LDA: 5 values are off by a mean 46%, 61% and 32%, or with signs −43%, −61% and −12% (mark 20%). That misses. Scored again afterwards, with each polar cell's own permittivity: 5 values are off by a mean 36%, 42% and 32%, or with signs −33%, −41% and −12%.", "1/ε of rutile, titanates and BaZrO₃ under 50 K, in r²SCAN+rVV10, PBEsol and the LDA: 6 values are off by a mean 32%, 49% and 31%, or with signs −27%, −49% and −2.7% (mark 20%). That misses.", "1/ε between undoped oxides or their axes, in r²SCAN+rVV10, PBEsol and the LDA: 20 changes are off by 23%, 24% and 26% of their mean size (mark 50%); the sign is right in 20, 20 and 20 of 20 (mark 80%). That passes. Scored again afterwards, with each polar cell's own permittivity: 20 changes are off by 24%, 26% and 26% of their mean size; the sign is right in 20, 19 and 20 of 20.", "Whether a crystal, alloy or strained film is ferroelectric when cold, in r²SCAN+rVV10, PBEsol and the LDA: it's right in 17, 15 and 17 of 19 (mark 80%). That passes.", "SrTiO₃'s permittivity between ±1 MV/cm at room temperature, from a fit that is probably extrapolated, and which of two directions in rutile a field lowers more, in r²SCAN+rVV10, PBEsol and the LDA: 1 value is off by 39%, 54% and 17%, or with signs 39%, 54% and 17% (mark 30%); the sign is right in 1, 1 and 1 of 1 (mark 100%). That misses.", "Undoped oxides' soft modes at room temperature, in r²SCAN+rVV10, PBEsol and the LDA: 11 values are off by a mean 17%, 27% and 15%, or with signs −14%, −27% and −9% (mark 15%). That misses.", "Undoped oxides' lattice constants at room temperature, in r²SCAN+rVV10, PBEsol and the LDA: 12 values are off by a mean 0.2%, 0.3% and 1.2%, or with signs −0.2%, −0.3% and −1.2% (mark 0.5%). That passes.", "Undoped oxides' optical permittivity, which for the first method is PBEsol's on its structure, in r²SCAN+rVV10, PBEsol and the LDA: 7 values are off by a mean 15%, 16% and 15%, or with signs 15%, 16% and 15% (mark 10%). That misses.", "Undoped oxides' gaps, mostly optical ones, in HSE06, the dielectric-dependent hybrid, r²SCAN+rVV10, PBEsol and the LDA: 18 values are off by a mean 8%, 6%, 29%, 42% and 40%, or with signs −2.6%, 3.0%, −29%, −42% and −40% (mark 10%); 11 changes are off by 38%, 20%, 38%, 48% and 43% of their mean size (mark 50%); the sign is right in 10, 11, 10, 9 and 10 of 11 (mark 80%). That passes.", "No superlattice has a check against measurements.", "Undoped SrTiO₃ is slightly ferroelectric here in r²SCAN+rVV10 and PBEsol, but not in the LDA, so a change that undoes this can raise its permittivity. The real crystal isn't polar even when cold, because of its ions' quantum motion, which is left out here.", "A ferroelectric cell's permittivity is that of one frozen domain. So a dopant or strain that makes it more polar can lower it here, and yet raise it at room temperature, by bringing the Curie point nearer. No such permittivity has a check against measurements.", "A finer k-mesh moved a soft mode's force constant by up to 0.1 eV/Å² in rutile, anatase and SrTiO₃, which is about 3% of a permittivity of 100, and 30% of one of 1,000. Equivalent axes can differ by as much. Four cases were repeated whole on finer meshes, which moved their gaps by under 1%.", "In the first 63 repeats in Quantum ESPRESSO, with other potentials, PBEsol's 1/ε differed by a median 3%. Soft crystals differed more: KTaO₃'s permittivity was about 330 here and 2,500 there, and BaO's 109 and 75.", "The learned potential slightly favours polar forms. Of the first 135 cells that were searched again from another seed, two ended lower, by 1 and 4 meV per formula unit. "], "static_permittivity_normal_to_the_layers": {"r²SCAN+rVV10": 78.8, "PBEsol": 91.8, "LDA": 70.8}, "static_permittivity_along_a_b_c": {"r²SCAN+rVV10": [125, 125, 121], "PBEsol": [164, 164, 140], "LDA": [95.1, 95.1, 92.8]}, "mean_static_permittivity": {"r²SCAN+rVV10": 124, "PBEsol": 156, "LDA": 94.4}, "principal_static_permittivities": {"r²SCAN+rVV10": [76.6, 129, 166], "PBEsol": [89.8, 151, 227], "LDA": [68.1, 95.1, 120]}, "optical_permittivity_along_a_b_c": {"PBEsol on the r²SCAN+rVV10 structure": [5.4, 5.4, 5.38], "PBEsol": [5.4, 5.4, 5.37], "LDA": [5.4, 5.4, 5.38]}, "normal to the layers": {"static_permittivity's_numerical_range": {"r²SCAN+rVV10": [74.4, 84.8], "PBEsol": [85.8, 99.9], "LDA": [66.9, 76.0]}, "permittivity_between_fields_of_±1_MV_per_cm": {"r²SCAN+rVV10": 77.4, "PBEsol": 89.9, "LDA": 70.7}, "polarisation_gained_in_each_field_uC_per_cm2": {"r²SCAN+rVV10": [6.84, 6.69], "PBEsol": [7.94, 7.81], "LDA": [6.35, 6.0]}, "energy_stored_in_each_field_J_per_cm3": {"r²SCAN+rVV10": [3.4, 3.32], "PBEsol": [3.93, 3.84], "LDA": [3.19, 2.96]}}, "soft_mode_along_a_b_c_per_cm": {"r²SCAN+rVV10": [80, 80, 96], "PBEsol": [68, 68, 87], "LDA": [95, 95, 109]}, "its_share_of_the_ions'_permittivity": {"r²SCAN+rVV10": [0.12, 0.12, 0.31], "PBEsol": [0.43, 0.43, 0.28], "LDA": [0.17, 0.17, 0.15]}, "the_cell's_lowest_and_highest_optical_vibration_per_cm": {"PBEsol": [67, 813]}, "gap_eV": {"r²SCAN+rVV10": 3.01, "PBEsol": 2.61, "LDA": 2.64, "HSE06": 4.15, "dielectric-dependent hybrid": 4.29}, "dielectric-dependent_hybrid's_share_of_exact_exchange": 0.185, "space_group": {"r²SCAN+rVV10": "Pc, barely polar", "PBEsol": "Pc, barely polar", "LDA": "Pc, barely polar"}, "a_b_c_A": {"r²SCAN+rVV10": [4.006, 4.006, 3.994], "PBEsol": [3.997, 3.997, 3.986], "LDA": [3.963, 3.963, 3.95]}, "angles_deg": {"r²SCAN+rVV10": [89.8, 89.8, 89.8], "PBEsol": [89.8, 89.8, 89.9], "LDA": [89.8, 89.8, 89.9]}, "volume_per_formula_unit_A3": {"r²SCAN+rVV10": 64.09, "PBEsol": 63.68, "LDA": 62.02}, "mean_polar_shift_of_Ti_along_a_b_c_A": {"r²SCAN+rVV10": [0.006, 0.006, -0.017], "PBEsol": [0.004, 0.004, -0.008], "LDA": [0.006, 0.006, -0.017]}, "polarisation_of_the_ions'_shifts_by_formal_charges_uC_per_cm2": {"r²SCAN+rVV10": 0.3, "PBEsol": 0.7, "LDA": 0.4}, "mean_angle_at_the_anions_that_join_octahedra_deg": {"r²SCAN+rVV10": 162.6, "PBEsol": 161.6, "LDA": 160.7}, "what_explains_them_in_r²SCAN+rVV10": {"by_element": {"Sr": {"mean_bond_A": 2.716, "shortest_bond_A": 2.515, "coordination": 9.5, "largest_shift_A": 0.2, "mean_PBEsol_born_charge_along_a_b_c_e": [2.53, 2.53, 2.48]}, "Ti": {"mean_bond_A": 1.972, "shortest_bond_A": 1.937, "coordination": 6.0, "largest_shift_A": 0.03, "mean_PBEsol_born_charge_along_a_b_c_e": [6.67, 6.67, 6.67]}, "Zr": {"mean_bond_A": 2.076, "shortest_bond_A": 2.058, "coordination": 6.0, "largest_shift_A": 0.04, "mean_PBEsol_born_charge_along_a_b_c_e": [6.38, 6.38, 6.37]}, "O": {"largest_shift_A": 0.46, "mean_PBEsol_born_charge_along_a_b_c_e": [-3.02, -3.02, -3.0]}}, "framework's_bonds": {"ideal": 48, "lost": 0, "new": 0}, "valence_edge": {"over_the_mean_potential_at_the_oxygen_cores_eV": 121.84, "elements'_shares": {"O": 0.96}}, "conduction_edge": {"over_the_mean_potential_at_the_oxygen_cores_eV": 124.85, "elements'_shares": {"Ti": 0.82, "Zr": 0.1}}}, "changes": {"from": "perovskite SrTiO₃, stress-free", "1000 over the mean static permittivity": {"r²SCAN+rVV10": 6.6, "PBEsol": 3.3, "LDA": 9.1, "methods_agree_on_the_sign": "yes"}, "the gap, in eV": {"r²SCAN+rVV10": 0.63, "PBEsol": 0.49, "LDA": 0.66, "HSE06": 0.66, "dielectric-dependent hybrid": 0.87, "methods_agree_on_the_sign": "yes"}}, "r²SCAN+rVV10_structure": {"cell_A": [[3.998, -3.998, 0.0], [4.027, 4.027, 8.002], [-4.0, -4.0, 7.975]], "fractional_positions": {"Sr": "0.4878 0.0149 0.4949; 0.5162 0.2520 0.7452; 0.0122 0.0149 0.9949; 0.9838 0.2520 0.2452; 0.0167 0.4814 0.5077; 0.9839 0.7517 0.7510; 0.4833 0.4814 0.0077; 0.5161 0.7517 0.2510", "Ti": "0.0005 0.1273 0.6219; 0.0004 0.3722 0.8747; 0.4995 0.1273 0.1219; 0.4996 0.3722 0.3747", "Zr": "0.5002 0.6216 0.6285; 0.5005 0.8788 0.8750; 0.9998 0.6216 0.1285; 0.9995 0.8788 0.3750", "O": "0.0095 0.0376 0.4727; 0.2217 0.9828 0.7394; 0.9956 0.2294 0.7652; 0.7389 0.0030 0.7193; 0.4905 0.0376 0.9727; 0.2783 0.9828 0.2394; 0.7611 0.0030 0.2193; 0.5044 0.2294 0.2652; 0.2699 0.2526 0.5191; 0.7623 0.2681 0.4993; 0.4962 0.5183 0.4712; 0.2648 0.4667 0.7525; 0.7822 0.4892 0.7299; 0.5121 0.7115 0.7920; 0.2301 0.2526 0.0191; 0.0038 0.5183 0.9712; 0.2352 0.4667 0.2525; 0.9879 0.7115 0.2920; 0.2242 0.7558 0.5331; 0.7377 0.2681 0.9993; 0.7178 0.4892 0.2299; 0.7182 0.7853 0.5077; 0.2758 0.7558 0.0331; 0.7818 0.7853 0.0077"}}, "run_times": ["a search with the learned potential PET-MAD, 3 runs (20 to 40 atoms): 70 to 363 s each on 16 vCPUs (AMD EPYC).", "PBEsol relaxation in VASP, 4 runs (40 atoms): 251 to 792 s each on 32 vCPUs (AMD EPYC, Intel Xeon).", "PBEsol forces on displaced atoms in VASP, 7 runs (40 atoms): 1,470 to 2,424 s each on 32 vCPUs (AMD EPYC, Intel Xeon).", "r²SCAN+rVV10 relaxation in VASP (40 atoms): 1,658 s on 32 vCPUs (AMD EPYC).", "PBEsol permittivity and Born charges by perturbation theory in VASP, 2 runs (40 atoms): 2,239 to 4,252 s each on 32 vCPUs (AMD EPYC, Intel Xeon).", "r²SCAN+rVV10 forces on displaced atoms in VASP, 6 runs (40 atoms): 922 to 1,232 s each on 32 vCPUs (AMD EPYC, Intel Xeon).", "r²SCAN+rVV10 relaxation under constant forces in VASP, 2 runs (40 atoms): 1,139 to 2,200 s each on 32 vCPUs (AMD EPYC).", "r²SCAN+rVV10 levels on a fine mesh in VASP (40 atoms): 1,051 s on 32 vCPUs (AMD EPYC).", "PBEsol relaxation under constant forces in VASP, 2 runs (40 atoms): 303 to 309 s each on 32 vCPUs (Intel Xeon).", "PBEsol levels on a fine mesh in VASP, 2 runs (40 atoms): 582 to 662 s each on 32 vCPUs (AMD EPYC).", "LDA relaxation in VASP (40 atoms): 559 s on 32 vCPUs (AMD EPYC).", "LDA forces on displaced atoms in VASP, 3 runs (40 atoms): 255 to 1,043 s each on 32 vCPUs (AMD EPYC, Intel Xeon).", "LDA permittivity and Born charges by perturbation theory in VASP (40 atoms): 1,753 s on 32 vCPUs (AMD EPYC).", "LDA relaxation under constant forces in VASP, 2 runs (40 atoms): 258 to 463 s each on 32 vCPUs (AMD EPYC).", "LDA levels on a fine mesh in VASP (40 atoms): 786 s on 32 vCPUs (AMD EPYC).", "HSE06 single point in VASP, 3 runs (20 to 40 atoms): 371 to 1,347 s each on 32 vCPUs (AMD EPYC).", "dielectric-dependent hybrid single point in VASP (40 atoms): 967 s on 32 vCPUs (AMD EPYC).", "PBEsol relaxation in VASP, 4 runs (20 atoms): 110 to 316 s each on 16 vCPUs (AMD EPYC).", "PBEsol forces on displaced atoms in VASP, 4 runs (20 atoms): 511 to 1,289 s each on 16 vCPUs (AMD EPYC, Intel Xeon).", "r²SCAN+rVV10 relaxation in VASP, 3 runs (20 atoms): 293 to 1,237 s each on 16 vCPUs (AMD EPYC).", "PBEsol permittivity and Born charges by perturbation theory in VASP, 2 runs (20 atoms): 721 to 1,308 s each on 16 vCPUs (AMD EPYC).", "r²SCAN+rVV10 forces on displaced atoms in VASP, 5 runs (20 atoms): 593 to 840 s each on 16 vCPUs (AMD EPYC, Intel Xeon).", "LDA relaxation in VASP, 2 runs (20 atoms): 265 to 856 s each on 16 vCPUs (AMD EPYC).", "LDA forces on displaced atoms in VASP, 4 runs (20 atoms): 135 to 689 s each on 16 vCPUs (AMD EPYC).", "PBEsol levels on a fine mesh in VASP, 2 runs (20 atoms): 176 to 223 s each on 16 vCPUs (AMD EPYC)."]}